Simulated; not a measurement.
{"series": "Core levels after a step on bare Pd(111): TiL₄ dissociates at its bond to L", "what_changes": "the ligand L", "about": "These values are gathered from the members' own records, and the series may have further members that aren't given here. A pair of members is compared in the methods that have both. The methods disagree on it if two put it in opposite orders, each by more than any stated margin, and it's otherwise too close to tell if one is within that margin. Signs are counted likewise. A percentage is null where the mean size is within the margin. Agreement between methods doesn't show that they're right.", "quantities": [{"quantity": "Ti 2p3/2 binding energy from the Fermi level, in eV", "methods_and_checks": ["Plane-wave PAW DFT in VASP 6.6.1, as the difference of total energies with and without a core hole, corrected on a surface for the hole's periodic images. Each functional takes the same structure, which r²SCAN+rVV10 in our DFT code relaxed, mostly from a learned potential's proposal. Each element's binding energies are tied to one measured line, so the functionals' agreement on their size shows little, and it's their changes between members that test them. The runs have a frozen core, and on our test molecules r²SCAN's 2p shifts of Al, Si, P and S were on average 6 to 7% larger than all-electron PySCF's, by up to 0.6 eV, and some metals' were off by as large a share or more. A small shift whose initial- and final-state parts nearly cancel can be off by a larger one. A member with unlike atoms of an element gives the sort that its note names. Unless the quantity names an element, that atom can be of another element from one member to the next, as the one that binds comes first. Outside metals each face has its own zero, its vacuum level, so a change of binding energy between faces includes that of their potentials, and spectra wouldn't show it as it stands. Members can differ in their site and coverage, and their own records have the known errors."], "members": [{"member": "Cl", "note": "2p3/2 of Ti in Cl3Ti, bonded to 3 Cl, and to 3 Pd of the surface; its own record has a doubt; its sort is unchecked against measurements. The runs have no spin, and for such a Ti cases with and without spin compare poorly.", "RPBE": 455.18, "PBEsol": 455.14}, {"member": "NMe₂", "note": "2p3/2 of Ti in C6H18N3Ti, bonded to 3 N, and to 3 Pd of the surface; its own record has a doubt; its sort is unchecked against measurements. The runs have no spin, and for such a Ti cases with and without spin compare poorly.", "RPBE": 454.96, "PBEsol": 454.91}]}, {"quantity": "shift from the substrate's own line, of a surface atom that the species has changed, in eV", "methods_and_checks": ["Plane-wave PAW DFT in VASP 6.6.1, as the difference of total energies with and without a core hole, corrected on a surface for the hole's periodic images. Each functional takes the same structure, which r²SCAN+rVV10 in our DFT code relaxed, mostly from a learned potential's proposal. Each element's binding energies are tied to one measured line, so the functionals' agreement on their size shows little, and it's their changes between members that test them. The runs have a frozen core, and on our test molecules r²SCAN's 2p shifts of Al, Si, P and S were on average 6 to 7% larger than all-electron PySCF's, by up to 0.6 eV, and some metals' were off by as large a share or more. A small shift whose initial- and final-state parts nearly cancel can be off by a larger one. A member with unlike atoms of an element gives the sort that its note names. Unless the quantity names an element, that atom can be of another element from one member to the next, as the one that binds comes first. Outside metals each face has its own zero, its vacuum level, so a change of binding energy between faces includes that of their potentials, and spectra wouldn't show it as it stands. Members can differ in their site and coverage, and their own records have the known errors."], "members": [{"member": "Cl", "note": "3d5/2 of surface Pd bonded to 9 Pd, and to Cl of the species; its sort is unchecked against measurements", "r²SCAN": -0.2, "RPBE": -0.23, "PBEsol": -0.23}, {"member": "NMe₂", "note": "3d5/2 of surface Pd bonded to 9 Pd, and to N of the species; its sort is unchecked against measurements", "r²SCAN": 0.17, "RPBE": 0.13, "PBEsol": 0.15}], "agreement": {"margin": 0.1, "all methods": {"on_each_member's_sign": {"agree": 2, "disagree": 0}, "on_each_pair's_order": {"agree": 1, "disagree": 0}}, "RPBE against r²SCAN": {"on_each_member's_sign": {"agree": 2, "disagree": 0}, "on_each_pair's_order": {"agree": 1, "disagree": 0}, "mean_difference": -0.035, "mean_absolute_difference_as_percent_of_the_mean_size": 18.9, "mean_absolute_difference_in_changes_between_members_as_percent_of_their_mean_size": 2.7}, "PBEsol against r²SCAN": {"on_each_member's_sign": {"agree": 2, "disagree": 0}, "on_each_pair's_order": {"agree": 1, "disagree": 0}, "mean_difference": -0.025, "mean_absolute_difference_as_percent_of_the_mean_size": 13.5, "mean_absolute_difference_in_changes_between_members_as_percent_of_their_mean_size": 2.7}}}]}